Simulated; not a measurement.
{"formula": "Ti2Ni2AlSb", "space_group": "I-42d", "property": "phonon spectrum", "method": {"name": "harmonic phonons by finite displacements in r²SCAN", "program": "The DFT code for the forces and phonopy 4.13 for the interpolation, with our own scripts for the force constants and sums", "known_error": "In our tests of r²SCAN on insulators without moments, the highest optical frequency at Γ, without any longitudinal shift, was typically 1.3% from the measured one (91 crystals) and the entropy at 298 K 1.2% (62), with nine in ten within about 6 and 4%, but one soft polar mode was 30% too low."}, "notes": ["The force constants are from frozen waves at 4 distinct wavevectors, on a superlattice that is at least 11 Å across.", "The LO–TO splitting is from Born charges and ε∞ found by perturbation theory with r²SCAN.", "The sums over the modes are given whether or not the crystal survives to each temperature, and leave out anharmonicity and thermal expansion.", "An instability between the calculated wavevectors could be missed, as could a weak one to a uniform strain.", "The Debye temperature is that of a Debye spectrum with the same mean frequency, and can lie far from the usual one, which rests on the sound waves.", "The dispersion's lines are in the reciprocal axes of the conventional cell, and run from Γ up to the wave that doubles the primitive cell. A point with * is interpolated, which is least sure for the lowest branches, and can make a real mode imaginary. At ζ = 0 the longitudinal modes have their shift for that direction.", "Wavevectors q are in the reciprocal axes of the conventional cell.", "The values leave out spin–orbit coupling.", "The remaining notes are on the crystal's structure and ground state.", "In an intermetallic compound, boride, carbide or silicide of a transition metal, the gap in r²SCAN can be too wide as well as too narrow."], "values": {"has_imaginary_modes": false, "highest_frequency_cm-1": 360, "optical_frequencies_at_gamma_cm-1": [121, 121, 122, 144, 144, 167, 173, 173, 196, 196, 200, 209, 209, 217, 220, 234, 241, 245, 249, 256, 256, 257, 266, 275, 275, 290, 290, 327, 327, 337, 340, 340, 360], "frequencies_at_zone_boundary_cm-1": {"q = (0, 0, 1)": [91, 91, 92, 92, 131, 131, 144, 144, 151, 151, 174, 174, 205, 205, 208, 208, 221, 221, 236, 236, 238, 238, 246, 246, 283, 283, 286, 286, 292, 292, 324, 324, 341, 341, 350, 350], "q = (1/2, 0, 1/2)": [96, 99, 110, 115, 133, 138, 150, 153, 161, 181, 185, 188, 196, 200, 212, 217, 221, 229, 231, 233, 245, 248, 253, 259, 261, 266, 272, 275, 289, 289, 309, 325, 329, 337, 347, 355], "q = (1/2, 1/2, 0)": [115, 115, 130, 130, 133, 133, 154, 154, 187, 187, 198, 198, 211, 211, 216, 216, 231, 231, 233, 233, 248, 248, 256, 256, 261, 261, 270, 270, 279, 279, 311, 311, 313, 313, 352, 352]}, "dispersion_cm-1": {"(ζ, 0, 0)": {"ζ = 0": [0, 0, 0, 121, 121, 122, 144, 144, 167, 173, 173, 196, 197, 200, 209, 209, 217, 220, 234, 241, 245, 249, 256, 257, 266, 266, 275, 286, 290, 301, 327, 329, 337, 340, 345, 360], "ζ = 1/2*": [91, 92, 114, 123, 132, 135, 144, 159, 165, 170, 186, 195, 198, 207, 208, 219, 220, 225, 232, 239, 239, 247, 252, 255, 265, 267, 270, 273, 290, 290, 309, 325, 329, 342, 343, 355], "ζ = 1": [91, 91, 92, 92, 131, 131, 144, 144, 151, 151, 174, 174, 205, 205, 208, 208, 221, 221, 236, 236, 238, 238, 246, 246, 283, 283, 286, 286, 292, 292, 324, 324, 341, 341, 350, 350]}, "(ζ, ζ, 0)": {"ζ = 0": [0, 0, 0, 121, 121, 122, 144, 144, 167, 173, 173, 196, 197, 200, 209, 209, 217, 220, 234, 241, 245, 249, 256, 257, 266, 266, 275, 286, 290, 301, 327, 329, 337, 340, 345, 360], "ζ = 1/4*": [70, 72, 118, 122, 132, 135, 152, 154, 160, 177, 189, 194, 201, 207, 209, 211, 217, 227, 232, 240, 248, 249, 255, 257, 261, 264, 271, 276, 286, 293, 318, 319, 332, 332, 344, 358], "ζ = 1/2": [115, 115, 130, 130, 133, 133, 154, 154, 187, 187, 198, 198, 211, 211, 216, 216, 231, 231, 233, 233, 248, 248, 256, 256, 261, 261, 270, 270, 279, 279, 311, 311, 313, 313, 352, 352]}, "(0, 0, ζ)": {"ζ = 0": [0, 0, 0, 121, 121, 122, 144, 144, 167, 173, 173, 196, 196, 200, 209, 209, 217, 220, 234, 244, 245, 249, 256, 256, 257, 275, 275, 290, 290, 303, 327, 327, 338, 340, 340, 360], "ζ = 1/2*": [50, 50, 88, 114, 114, 132, 144, 144, 156, 161, 161, 195, 201, 201, 212, 217, 221, 221, 221, 238, 243, 248, 250, 250, 277, 278, 278, 288, 288, 300, 326, 326, 341, 341, 341, 357], "ζ = 1": [91, 91, 92, 92, 131, 131, 144, 144, 151, 151, 174, 174, 205, 205, 208, 208, 221, 221, 236, 236, 238, 238, 246, 246, 283, 283, 286, 286, 292, 292, 324, 324, 341, 341, 350, 350]}}, "density_of_states": {"bin_width_cm-1": 20, "percent_of_modes": [0, 0, 0, 1, 2, 5, 8, 6, 5, 6, 12, 10, 11, 11, 6, 4, 7, 6]}, "mean_frequency_cm-1": 225, "mean_frequency_by_element_cm-1": {"Ti": 234, "Ni": 214, "Al": 297, "Sb": 157}, "debye_temperature_of_the_mean_frequency_K": 431, "widest_gap_cm-1": 0, "zero_point_energy_meV_per_atom": 41.8, "vibrational_free_energy_meV_per_atom": {"50 K": 42, "100 K": 40, "200 K": 28, "298 K": 6, "600 K": -104, "1000 K": -307}, "vibrational_entropy_J_per_K_mol_atoms": {"50 K": 1.2, "100 K": 6.1, "200 K": 17.3, "298 K": 25.8, "600 K": 42.3, "1000 K": 54.8}, "isochoric_heat_capacity_J_per_K_mol_atoms": {"50 K": 3.3, "100 K": 11.6, "200 K": 19.9, "298 K": 22.5, "600 K": 24.3, "1000 K": 24.7}, "isochoric_specific_heat_at_298_K_J_per_g_K": 0.372, "mean_on_site_force_constant_N_per_m": {"Ti": 165, "Ni": 169, "Al": 147, "Sb": 204}, "rms_displacement_along_one_axis_at_298_K_Å": {"Ti": 0.066, "Ni": 0.065, "Al": 0.071, "Sb": 0.062}, "rms_displacement_along_one_axis_at_0_K_Å": {"Ti": 0.041, "Ni": 0.039, "Al": 0.048, "Sb": 0.032}, "rms_displacement_by_axis_at_298_K_Å": {"Ti": {"c": 0.066, "perpendicular to c": 0.066}, "Ni": {"c": 0.065, "perpendicular to c": 0.065}, "Al": {"c": 0.069, "perpendicular to c": 0.072}, "Sb": {"c": 0.064, "perpendicular to c": 0.061}}}, "structure": {"cell": {"a": 5.797, "c": 11.597}, "sites": [["Ti", "8c", 0, 0, 0.2432], ["Ni", "8d", 0.2422, 0.25, 0.125], ["Al", "4a", 0, 0, 0], ["Sb", "4b", 0, 0, 0.5]], "relaxed_in": "r²SCAN", "starting_structure": "a calculated one from the Open Quantum Materials Database"}, "ground_state": {"method": "r²SCAN", "program": "dft", "energy_above_hull_meV_per_atom": 0, "magnetic_order": "none"}, "notes_on_the_results": {"notes": ["The optical frequencies at Γ are without the shift of the longitudinal modes, which takes none above the highest.", "The zone's boundary is listed only where a wave doubles the cell. The softest mode there has 54% of its kinetic energy on Sb, 24% on Ni and 19% on Ti, and moves the atoms mostly perpendicular to c. Sb moves furthest.", "The spectrum has no gap wider than 6 cm⁻¹."]}, "run_times": {"this_property": ["r²SCAN single point (12 atoms, 256 k-points): 30 s on 4 vCPUs (AMD EPYC).", "r²SCAN single point, 45 runs: from 18 s (12 atoms, 256 k-points) to 65 s (24 atoms, 128 k-points) on 16 vCPUs (AMD EPYC), summing to 33 min.", "r²SCAN DFPT permittivity and Born charges with their ground state (12 atoms, 200 k-points, further k-points of its own for the field's response): 32 s on 16 vCPUs (AMD EPYC).", "phonopy, phonon spectrum and thermal properties from given force constants (12 atoms): 2 s on 4 vCPUs (AMD EPYC).", "phonopy, phonon density of states from given force constants (12 atoms): 2 s on 4 vCPUs (AMD EPYC).", "phonopy, phonon dispersion from given force constants (12 atoms): 1 s on 4 vCPUs (AMD EPYC).", "Together these used 9.0 vCPU-hours."]}}